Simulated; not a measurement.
{"formula": "NbSi", "space_group": "Cmcm", "property": "surface energy and work function", "of": {"face": "(0 1 0)", "termination": "Nb, with Si at 0.59 Å beneath it as cut"}, "method": {"name": "r²SCAN on a slab", "program": "dft", "known_error": "In our r²SCAN tests, work functions were 0.2 eV too low on average and up to 0.7 (37 faces of 16 crystals), and five elements' mean surface energies within 21% of measurement; compounds' are untested."}, "notes": ["The surface stress is rough: in our test on one face of a metal, it went from 0.8 to 1.9 N/m with the mesh and the thickness.", "The cut breaks 30.7 Nb–Nb (3.27 Å) and 15.3 Nb–Si (2.62 Å) bonds per nm², for the two new faces together.", "The slab is bare and stoichiometric. A learned potential (PET-OMat) chose its cut and starting positions, from which r²SCAN relaxed it. A reconstruction may have been missed, and no other thickness was tried."], "caution": "Some of these results are doubtful; see the notes after them.", "values": {"surface_energy_J_per_m2": 1.82, "work_function_eV": 4.3, "tensile_surface_stress_averaged_over_directions_N_per_m": 4.6, "outer_atoms_move_out_from_slab_middle_A": {"Nb": -0.09}}, "structure": {"cell": {"a": 3.511, "b": 9.408, "c": 3.716}, "sites": [["Nb", "4c", 0, 0.1418, 0.25], ["Si", "4c", 0, 0.4205, 0.25]], "relaxed_in": "r²SCAN", "starting_structure": "a calculated one from the Alexandria database", "slab": {"atoms": 24, "thickness_A": 14.1, "surface_cell": {"a": 5.11, "b": 5.11, "gamma": 86.8}}}, "ground_state": {"method": "r²SCAN", "program": "dft", "energy_above_hull_meV_per_atom": 41, "magnetic_order": "none"}, "notes_on_the_results": {"notes": ["Relaxing doubles the face's cell.", "It moves Si atoms by up to 1.0 Å, so the values are of a face that has rearranged, and may no longer end as it was cut.", "Another cut of this face gives 1.74 J/m²."]}, "run_times": {"this_property": ["The learned potential PET-OMat, first guess at the structure, which DFT may not use (4 atoms): 7 s on 4 vCPUs (AMD EPYC).", "The learned potential PET-OMat, screening and relaxations of candidate slabs, 3 runs (at most 112 atoms): from 24 s (1 face) to 63 s (13 faces) on 16 vCPUs, summing to 1.9 min.", "r²SCAN relaxation in a fixed cell (24 atoms, 64 k-points, cell with vacuum, 6 steps): 4 s on one H100 GPU.", "r²SCAN single point (24 atoms, 121 k-points, cell with vacuum): 18 s on 16 vCPUs (AMD EPYC).", "r²SCAN single point, 2 runs (4 atoms): 21 s (3,360 k-points) and 34 s (3,267 k-points) on 4 vCPUs (Intel Xeon).", "r²SCAN relaxation in a fixed cell, 4 runs (cell with vacuum): from 14 s (12 atoms, 110 k-points, 4 steps) to 59 s (32 atoms, 48 k-points, 6 steps) on 16 vCPUs (AMD EPYC), summing to 1.8 min.", "r²SCAN single point, 6 runs: from 12 s (8 atoms, 1,694 k-points) to 51 s (32 atoms, 88 k-points, cell with vacuum) on 16 vCPUs (AMD EPYC), summing to 2.1 min.", "r²SCAN single point (4 atoms, 4,608 k-points): 22 s on 4 vCPUs (AMD EPYC).", "Together these used 1.7 vCPU-hours and 4 s of an H100.", "These runs were for 5 cuts of its faces together."]}}